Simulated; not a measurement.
{"formula": "SrSc2O4", "space_group": "Pnma", "property": "point defect", "of": {"defect": "interstitial H"}, "method": {"name": "r²SCAN supercell at one k-point, searched from several starting structures in PBEsol, corrected for its size, and set against HSE06's band edges", "program": "VASP 6.6.1, with our DFT code for the band edges and the permittivity, and pydefect 0.10.1 for the correction", "known_error": "Hydrogen's levels were 0.07 eV from measured ones on average in eight semiconductors, though in wide gaps it came out deep where a shallow state is also seen; formation energies were 0.5 eV off for Schottky and Frenkel pairs, nearly all in halides, and a like calculation of neutral oxygen vacancies was 0.8 eV off."}, "notes": ["Charges from +1 to −1 were calculated, in a supercell of 84 atoms whose images lie 9.6 Å apart. There, at one mean-value k-point, away from Γ, VASP relaxed eleven defect structures with PBEsol, and then, with r²SCAN, the best at each charge that the defect held. A relaxation stops, often at its first step in the second functional, once it is predicted to gain under 4 meV more in the first or 8 meV in the second, and that gain is counted. One that runs out of steps may have up to 50 meV left. The size correction (after Kumagai and Oba) uses a static permittivity of 16 to 21 by axis.", "Only its likeliest places were calculated, so a lower one may have been missed. Only the nearest neighbours are listed, so longer bonds may be left out. HSE06 often makes so wide a gap too narrow, by a few tenths of an eV or, in the widest, by over 2 eV, so levels may lie further from one edge or both than is given, and one just inside the true gap may be missed. The edges' error also passes into the formation energies of charged states, and of those with a shallow or localised carrier.", "The remaining notes are on the crystal's structure and ground state.", "The gap in r²SCAN is typically 20 to 30% too narrow, by our tests."], "caution": "Some of these results are doubtful; see the notes after them.", "values": {"host_band_gap_eV": 5.15, "stable_charges": [1, -1], "transition_levels": [{"charges": "+1/-1", "above_valence_band_eV": 3.95, "below_conduction_band_eV": 1.2}], "formation_energy_with_fermi_level_at_valence_band_top_eV": {"+1": -1.67, "-1": 6.23}, "formation_energy_with_fermi_level_in_mid_gap_eV": 0.91, "growth_for_these_energies": {"favours_the_defect": "most", "chemical_potentials_from_elements_at_0_K_eV": {"H": -0.71}, "in_equilibrium_with": ["H₂ gas at 1000 K and 1 bar"]}}, "structure": {"cell": {"a": 9.696, "b": 3.186, "c": 11.295}, "sites": [["Sr", "4c", 0.2447, 0.25, 0.1537], ["Sc", "4c", 0.0697, 0.25, 0.39], ["Sc", "4c", 0.0787, 0.25, 0.8939], ["O", "4c", 0.0745, 0.25, 0.5737], ["O", "4c", 0.2925, 0.25, 0.8403], ["O", "4c", 0.3835, 0.25, 0.5205], ["O", "4c", 0.4782, 0.25, 0.2834]], "relaxed_in": "r²SCAN", "starting_structure": "a calculated one from the Alexandria database"}, "ground_state": {"method": "r²SCAN", "program": "our DFT code", "energy_above_hull_meV_per_atom": 0, "magnetic_order": "none"}, "notes_on_the_results": {"notes": ["Aligned by the mean electrostatic potential, HSE06's valence-band top lies 0.71 eV below r²SCAN's, and its conduction-band bottom 0.43 eV above r²SCAN's, whose gap is 4.01 eV with the supercell's settings. Unless it is said below, a deep level stays put while those edges move, so its depth changes by that edge's shift.", "The level (+1/−1) takes more than one electron at once (negative U), and there the charge 0 lies 0.92 eV higher with its electron self-trapped (and its self-interaction taken out).", "At a charge of +1, it has 1 O at 0.99 Å. At a charge of −1, it has 2 Sc at 1.95 Å, 3 O at 2.06 to 2.29 Å and 1 Sr at 2.16 Å.", "These further numbers aren't settled. The distortion that traps the electron costs 0.53 eV, so that its light would peak at 4.34 eV.", "With the Fermi level at the valence-band top, the formation energy is 3.20 eV at a charge of 0. By these runs that charge is never stable.", "H₂ is taken as no richer than at 1000 K and 1 bar, and all else is at 0 K. Steam and hydrogen's other gaseous compounds are counted only as solids at 0 K, so in a crystal that hydrogen reduces easily the true formation energy is higher. With the Fermi level less than 1.67 eV above the valence-band top its energy is below zero, so it would form until it had pushed the Fermi level back.", "The remaining notes are on the crystal's structure and ground state.", "Only estimates put some other structures of this formula higher, so one may still be lower. They rest partly on a stored DFT result in ABINIT's r²SCAN, shifted by a fit to the scale of our DFT code's r²SCAN, and partly on a structure that a learned potential relaxed, and DFT didn't."]}, "run_times": {"this_property": ["Our DFT code, r²SCAN single point (28 atoms, 24 k-points): 12 s on 4 vCPUs (AMD EPYC).", "Our DFT code, HSE06 single point with band energies (28 atoms, 24 k-points, bands at 1 k-point): 1.9 min on 16 vCPUs (AMD EPYC).", "Our DFT code, r²SCAN single point with band energies (28 atoms, 81 k-points, bands at 4 k-points): 7 s on 16 vCPUs (AMD EPYC).", "Our DFT code, r²SCAN DFPT Γ-point phonons, permittivity and Born charges with their ground state (28 atoms, 24 k-points, further k-points of its own for the field's response): 60 s on 16 vCPUs (AMD EPYC).", "pydefect, finite-size charge corrections, 18 runs: 2 to 5 s each on 4 vCPUs (AMD EPYC), summing to 57 s.", "Its runs, timed or not, include those on the perfect crystal, and any on an element, but not those behind its hull of competing phases."]}}